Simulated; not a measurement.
{"formula": "C15H13N3O4", "space_group": "P2_1", "property": "orbital make-up of the electronic states", "method": {"name": "r²SCAN+rVV10, with Löwdin's projections of the states", "program": "our DFT code", "known_error": "In our tests on 61 crystals, our DFT code and VASP agreed within 0.05 eV on a centre and 1 point on a share nine times in ten, but another choice of orbitals often changes a share by 10 to 60% of itself, and typically moves a centre by 0.1 eV, or by 0.3 for an early metal's d and 0.7 for a metal's p."}, "notes": ["Our DFT code projects the states on free atoms' orbitals, made orthogonal by Löwdin's method, and our own script averages over energy, so counts and shares are approximate.", "A shell's centre is the mean energy of the middle 80% of its filled states, over all its element's atoms, and its marks are the means around their 10% and 90% points. Its count includes its share of the bonds, so a formally empty shell has one too.", "Energies are from the valence-band top, and states are counted down to −12 eV. A shell may have gaps between its marks, so its centre is a mean and needn't be a level. Weight in a distant band can pull a mark far out, and the centre too.", "The shares of the highest filled and the lowest empty state are means over any states that are degenerate with them. Those within 0.3 eV can differ, since a flatter band nearby can outweigh that state.", "The rest of the states lies in shells that aren't named, such as most elements' outer s, or in no orbital, as between the atoms."], "caution": "Some of these results are doubtful; see the notes after them.", "structure": {"cell": {"a": 6.694, "b": 4.797, "c": 20.485, "beta": 93.93}, "sites": [["C", "2a", 0.0301, -0.0168, 0.0711], ["C", "2a", 0.015, 0.971, 0.5853], ["C", "2a", 0.0524, 0.8431, 0.8521], ["C", "2a", 0.054, 0.8019, 0.6406], ["C", "2a", 0.0805, 0.0899, 0.3466], ["C", "2a", 0.1003, 0.6898, 0.909], ["C", "2a", 0.1262, 0.2876, 0.1842], ["C", "2a", 0.1533, 0.4268, 0.457], ["C", "2a", 0.2045, 0.9268, 0.1082], ["C", "2a", 0.2318, 0.8511, 0.6841], ["C", "2a", 0.2496, 0.0559, 0.3886], ["C", "2a", 0.256, 0.0783, 0.1654], ["C", "2a", 0.2894, 0.2193, 0.444], ["C", "2a", 0.3987, 0.9487, 0.9343], ["C", "2a", 0.4432, 1, 0.2034], ["H", "2a", 0.0099, 0.3687, 0.9735], ["H", "2a", 0.0546, 0.9587, 0.3039], ["H", "2a", 0.1201, 0.1353, 0.5758], ["H", "2a", 0.1516, 1.0038, 0.8359], ["H", "2a", 0.1618, 0.4075, 0.2284], ["H", "2a", 0.1798, 0.5561, 0.5002], ["H", "2a", 0.3036, 0.7638, 0.0935], ["H", "2a", 0.296, 1.0603, 0.6863], ["H", "2a", 0.3199, 0.1484, 0.9348], ["H", "2a", 0.4226, 0.1842, 0.4758], ["H", "2a", 0.459, 0.9207, 0.8867], ["H", "2a", 0.4857, 0.4089, 0.2359], ["H", "2a", 0.4809, 0.445, 0.0272], ["O", "2a", 0.2681, 0.7248, 0.9487], ["O", "2a", 0.3491, 0.6833, 0.3276], ["O", "2a", 0.456, 0.313, 0.5893], ["O", "2a", 0.4817, 0.2664, 0.8001], ["N", "2a", 0.3079, 0.6463, 0.7177], ["N", "2a", 0.391, 0.8364, 0.3743], ["N", "2a", 0.4723, 0.7049, 0.7573]], "relaxed_in": "r²SCAN+rVV10", "starting_structure": "a measured one from the Crystallography Open Database"}, "values": {"filled_shells": {"C 2p": {"electrons_per_atom": 2.7, "centre_eV": -5.07, "lower_mark_eV": -9.5, "upper_mark_eV": -1.3}, "H 1s": {"electrons_per_atom": 0.7, "centre_eV": -6.0, "lower_mark_eV": -10.0, "upper_mark_eV": -2.9}, "O 2p": {"electrons_per_atom": 4.4, "centre_eV": -3.94, "lower_mark_eV": -8.5, "upper_mark_eV": -1.0}, "N 2p": {"electrons_per_atom": 2.9, "centre_eV": -5.96, "lower_mark_eV": -10.1, "upper_mark_eV": -0.9}}, "shares_within_0.3_eV_of_the_valence_band_top_percent": {"C 2p": 63, "O 2p": 19, "N 2p": 15, "H 1s": 2, "the rest": 1}, "shares_within_0.3_eV_of_the_conduction_band_bottom_percent": {"O 2p": 41, "C 2p": 29, "N 2p": 26, "the rest": 3}, "shares_of_the_highest_filled_state_percent": {"C 2p": 65, "O 2p": 23, "N 2p": 8, "H 1s": 3, "the rest": 1}, "shares_of_the_lowest_empty_state_percent": {"O 2p": 40, "C 2p": 30, "N 2p": 26, "the rest": 3}}, "ground_state": {"method": "r²SCAN+rVV10", "program": "our DFT code", "energy_above_hull_meV_per_atom": 341, "magnetic_order": "none"}, "notes_on_the_results": {"notes": ["What a shell has below the lowest energy that is counted, as in the 2s bands of N, O and F, is left out, so its count can be short. That limit may run through a band here, so the marks and centres of H 1s and N 2p may depend on it.", "The remaining notes are on the crystal's structure and ground state.", "Its volume ends 7% smaller than in the measured structure from which it began. The calculation leaves out thermal and zero-point expansion.", "In our tests on crystals of molecules, so narrow a gap in r²SCAN+rVV10 was typically 25 to 40% narrower than HSE06's, which may itself be too narrow."]}, "run_times": {"this_property": ["Our DFT code, r²SCAN+rVV10 single point with density of states (70 atoms, 72 k-points, 324-point k-mesh for the density of states): 3.0 min on 16 vCPUs (AMD EPYC)."]}}